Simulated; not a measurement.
{"formula": "Tl2Pt(CN)4", "space_group": "P2_1/c", "property": "phonon spectrum", "method": {"name": "harmonic phonons by finite displacements in r²SCAN", "program": "The DFT code for the forces and phonopy 4.13 for the interpolation, with our own scripts for the force constants and sums", "known_error": "In our tests of r²SCAN on insulators without moments, the highest optical frequency at Γ, without any longitudinal shift, was typically 1.3% from the measured one (91 crystals) and the entropy at 298 K 1.2% (62), with nine in ten within about 6 and 4%, but one soft polar mode was 30% too low."}, "notes": ["The force constants are from frozen waves at 8 distinct wavevectors, on a superlattice that is at least 12 Å across.", "The LO–TO splitting is from Born charges and ε∞ found by perturbation theory with r²SCAN.", "The sums over the modes are given whether or not the crystal survives to each temperature, and leave out anharmonicity and thermal expansion.", "An instability between the calculated wavevectors could be missed, as could a weak one to a uniform strain.", "The Debye temperature is that of a Debye spectrum with the same mean frequency, and can lie far from the usual one, which rests on the sound waves.", "The dispersion's lines are in the reciprocal axes of the conventional cell, and run from Γ up to the wave that doubles the primitive cell. A point with * is interpolated, which is least sure for the lowest branches, and can make a real mode imaginary. At ζ = 0 the longitudinal modes have their shift for that direction.", "Wavevectors q are in the reciprocal axes of the conventional cell.", "The vibrations are calculated without spin–orbit coupling, which can shift them with such heavy atoms.", "The remaining notes are on the crystal's structure and ground state.", "The gap in r²SCAN is typically 20 to 30% too narrow, by our tests.", "With spin–orbit coupling a gap in r²SCAN is usually too narrow, so it needn't be nearer the real one than the gap without."], "caution": "Some of these results are doubtful; see the notes after them.", "structure": {"cell": {"a": 6.394, "b": 7.329, "c": 9.937, "beta": 112.23}, "sites": [["Tl", "4e", 0.3088, 0.1482, 0.5801], ["Pt", "2a", 0, 0, 0], ["C", "4e", 0.005, 0.4997, 0.7009], ["C", "4e", 0.2674, 0.663, 0.5636], ["N", "4e", 0.0084, 0.0005, 0.3187], ["N", "4e", 0.4238, 0.7405, 0.1029]], "relaxed_in": "r²SCAN", "starting_structure": "a measured one from the Crystallography Open Database"}, "values": {"has_imaginary_modes": null, "highest_frequency_cm-1": 2210, "optical_frequencies_at_gamma_cm-1": [27, 32, 33, 35, 40, 45, 50, 50, 51, 53, 53, 60, 61, 65, 68, 81, 83, 91, 99, 105, 113, 114, 121, 134, 135, 143, 148, 148, 158, 177, 185, 337, 338, 340, 341, 345, 349, 409, 409, 415, 416, 466, 466, 468, 469, 471, 472, 482, 483, 500, 501, 509, 511, 515, 518, 2156, 2157, 2173, 2174, 2175, 2178, 2208, 2210], "frequencies_at_zone_boundary_cm-1": {"q = (1/2, 0, 0)": [12, 27, 29, 30, 31, 34, 34, 37, 41, 45, 45, 52, 53, 58, 59, 64, 66, 70, 87, 95, 98, 110, 110, 111, 119, 123, 128, 131, 134, 140, 145, 159, 184, 187, 336, 338, 340, 343, 348, 348, 408, 409, 416, 416, 466, 467, 467, 468, 470, 473, 482, 484, 500, 501, 510, 512, 516, 517, 2157, 2158, 2173, 2174, 2178, 2179, 2208, 2210], "q = (1/2, 0, 1/2)": [14, 14, 23, 23, 34, 34, 37, 37, 41, 41, 47, 47, 50, 50, 64, 64, 66, 66, 87, 87, 102, 102, 110, 110, 121, 121, 137, 137, 149, 149, 154, 154, 176, 176, 338, 338, 341, 341, 349, 349, 409, 409, 416, 416, 467, 467, 467, 467, 472, 472, 483, 483, 500, 500, 510, 510, 516, 516, 2158, 2158, 2174, 2174, 2177, 2177, 2209, 2209], "q = (0, 0, 1/2)": [17, 17, 23, 23, 37, 37, 45, 45, 47, 47, 50, 50, 51, 51, 63, 63, 64, 64, 82, 82, 97, 97, 115, 115, 121, 121, 135, 135, 149, 149, 158, 158, 170, 170, 338, 338, 340, 340, 349, 349, 409, 409, 417, 417, 467, 467, 468, 468, 472, 472, 483, 483, 500, 500, 510, 510, 518, 518, 2157, 2157, 2176, 2176, 2179, 2179, 2209, 2209], "q = (0, 1/2, 0)": [20, 20, 26, 26, 34, 34, 40, 40, 43, 43, 51, 51, 53, 53, 64, 64, 65, 65, 89, 89, 102, 102, 114, 114, 116, 116, 140, 140, 143, 143, 148, 148, 188, 188, 338, 338, 342, 342, 347, 347, 409, 409, 415, 415, 467, 467, 468, 468, 472, 472, 483, 483, 500, 500, 510, 510, 516, 516, 2158, 2158, 2173, 2173, 2176, 2176, 2209, 2209], "q = (1/2, 1/2, 1/2)": [24, 24, 26, 26, 34, 34, 39, 39, 41, 41, 50, 50, 51, 51, 61, 61, 68, 68, 82, 82, 96, 96, 118, 118, 124, 124, 134, 134, 144, 144, 170, 170, 171, 171, 337, 337, 340, 340, 350, 350, 409, 409, 416, 416, 467, 467, 468, 468, 472, 472, 483, 483, 500, 500, 510, 510, 517, 517, 2157, 2157, 2174, 2174, 2177, 2177, 2209, 2209], "q = (1/2, 1/2, 0)": [27, 27, 32, 32, 36, 36, 37, 37, 42, 42, 50, 50, 61, 61, 63, 63, 64, 64, 85, 85, 96, 96, 115, 115, 124, 124, 133, 133, 140, 140, 152, 152, 188, 188, 337, 337, 340, 340, 348, 348, 409, 409, 416, 416, 467, 467, 468, 468, 472, 472, 483, 483, 500, 500, 511, 511, 516, 516, 2157, 2157, 2173, 2173, 2179, 2179, 2209, 2209], "q = (0, 1/2, 1/2)": [30, 30, 32, 32, 36, 36, 37, 37, 47, 47, 51, 51, 52, 52, 61, 61, 66, 66, 84, 84, 104, 104, 111, 111, 127, 127, 132, 132, 140, 140, 166, 166, 168, 168, 338, 338, 340, 340, 352, 352, 409, 409, 416, 416, 467, 467, 467, 467, 472, 472, 483, 483, 499, 499, 510, 510, 517, 517, 2158, 2158, 2175, 2175, 2177, 2177, 2209, 2209]}, "dispersion_cm-1": {"(ζ, 0, 0)": {"ζ = 0": [0, 0, 0, 27, 32, 33, 35, 40, 45, 50, 51, 53, 53, 57, 60, 61, 68, 69, 81, 83, 91, 99, 105, 113, 121, 133, 134, 135, 143, 148, 150, 158, 185, 191, 337, 338, 340, 341, 345, 349, 409, 410, 415, 416, 466, 466, 468, 469, 471, 472, 482, 483, 499, 501, 509, 513, 515, 518, 2156, 2163, 2173, 2174, 2175, 2178, 2208, 2210], "ζ = 1/4*": [11, 19, 24, 27, 28, 36, 36, 39, 44, 44, 44, 52, 54, 58, 62, 62, 66, 68, 78, 95, 96, 99, 104, 110, 126, 129, 130, 136, 139, 146, 152, 153, 185, 187, 337, 338, 341, 341, 346, 348, 408, 410, 415, 416, 466, 467, 468, 469, 471, 472, 482, 484, 500, 501, 509, 512, 515, 518, 2157, 2160, 2173, 2174, 2177, 2178, 2208, 2210], "ζ = 1/2": [12, 27, 29, 30, 31, 34, 34, 37, 41, 45, 45, 52, 53, 58, 59, 64, 66, 70, 87, 95, 98, 110, 110, 111, 119, 123, 128, 131, 134, 140, 145, 159, 184, 187, 336, 338, 340, 343, 348, 348, 408, 409, 416, 416, 466, 467, 467, 468, 470, 473, 482, 484, 500, 501, 510, 512, 516, 517, 2157, 2158, 2173, 2174, 2178, 2179, 2208, 2210]}, "(0, ζ, 0)": {"ζ = 0": [0, 0, 0, 27, 32, 33, 36, 40, 45, 50, 50, 52, 53, 53, 60, 65, 67, 71, 81, 83, 91, 99, 105, 114, 116, 131, 134, 143, 148, 148, 149, 158, 177, 197, 337, 338, 340, 341, 345, 349, 409, 411, 415, 416, 466, 466, 468, 469, 471, 472, 482, 483, 500, 501, 510, 511, 515, 518, 2157, 2160, 2173, 2174, 2175, 2178, 2208, 2210], "ζ = 1/4*": [10, 13, 24, 28, 32, 32, 37, 39, 42, 45, 51, 51, 54, 55, 61, 66, 66, 68, 85, 87, 96, 98, 107, 115, 119, 127, 134, 143, 144, 147, 149, 152, 181, 194, 337, 338, 341, 341, 346, 348, 409, 410, 415, 416, 466, 467, 468, 469, 471, 472, 483, 483, 500, 500, 510, 511, 516, 517, 2157, 2160, 2173, 2174, 2176, 2177, 2208, 2210], "ζ = 1/2": [20, 20, 26, 26, 34, 34, 40, 40, 43, 43, 51, 51, 53, 53, 64, 64, 65, 65, 89, 89, 102, 102, 114, 114, 116, 116, 140, 140, 143, 143, 148, 148, 188, 188, 338, 338, 342, 342, 347, 347, 409, 409, 415, 415, 467, 467, 468, 468, 472, 472, 483, 483, 500, 500, 510, 510, 516, 516, 2158, 2158, 2173, 2173, 2176, 2176, 2209, 2209]}, "(0, 0, ζ)": {"ζ = 0": [0, 0, 0, 27, 32, 33, 35, 40, 45, 50, 50, 51, 53, 53, 61, 64, 68, 78, 81, 83, 91, 99, 105, 113, 117, 121, 134, 135, 146, 148, 158, 161, 180, 185, 337, 338, 340, 341, 345, 349, 409, 409, 416, 419, 466, 466, 468, 469, 471, 472, 482, 483, 499, 501, 509, 511, 517, 518, 2156, 2157, 2174, 2175, 2178, 2181, 2208, 2210], "ζ = 1/4*": [8, 12, 24, 28, 29, 36, 37, 41, 45, 48, 49, 50, 54, 54, 62, 64, 65, 73, 81, 84, 94, 100, 108, 112, 119, 119, 131, 139, 150, 151, 156, 157, 176, 178, 337, 338, 340, 341, 347, 349, 409, 409, 416, 418, 466, 467, 467, 469, 471, 472, 482, 483, 500, 500, 510, 511, 517, 518, 2157, 2157, 2175, 2176, 2178, 2180, 2208, 2210], "ζ = 1/2": [17, 17, 23, 23, 37, 37, 45, 45, 47, 47, 50, 50, 51, 51, 63, 63, 64, 64, 82, 82, 97, 97, 115, 115, 121, 121, 135, 135, 149, 149, 158, 158, 170, 170, 338, 338, 340, 340, 349, 349, 409, 409, 417, 417, 467, 467, 468, 468, 472, 472, 483, 483, 500, 500, 510, 510, 518, 518, 2157, 2157, 2176, 2176, 2179, 2179, 2209, 2209]}}, "density_of_states": {"bin_width_cm-1": 200, "percent_of_modes": [52, 9, 27, 0, 0, 0, 0, 0, 0, 0, 9, 3]}, "mean_frequency_cm-1": 467, "mean_frequency_by_element_cm-1": {"Tl": 44, "Pt": 122, "C": 725, "N": 507}, "debye_temperature_of_the_mean_frequency_K": 896, "widest_gap_cm-1": 1638, "branch_groups": [{"branches": 34, "range_cm-1": [0, 197], "kinetic_energy_percent": {"N": 40, "Tl": 35, "Pt": 15, "C": 10}}, {"branches": 6, "range_cm-1": [336, 352], "kinetic_energy_percent": {"C": 71, "N": 29}}, {"branches": 4, "range_cm-1": [408, 420], "kinetic_energy_percent": {"N": 46, "C": 38, "Pt": 16}}, {"branches": 6, "range_cm-1": [465, 473], "kinetic_energy_percent": {"C": 72, "N": 28}}, {"branches": 2, "range_cm-1": [482, 484], "kinetic_energy_percent": {"N": 57, "C": 43}}, {"branches": 2, "range_cm-1": [499, 501], "kinetic_energy_percent": {"C": 82, "N": 11}}, {"branches": 4, "range_cm-1": [509, 518], "kinetic_energy_percent": {"C": 83, "N": 11}}, {"branches": 2, "range_cm-1": [2156, 2163], "kinetic_energy_percent": {"C": 56, "N": 44}}, {"branches": 4, "range_cm-1": [2173, 2182], "kinetic_energy_percent": {"C": 57, "N": 43}}, {"branches": 2, "range_cm-1": [2208, 2210], "kinetic_energy_percent": {"C": 58, "N": 42}}], "zero_point_energy_meV_per_atom": 86.9, "vibrational_free_energy_meV_per_atom": {"50 K": 85, "100 K": 80, "200 K": 60, "298 K": 32, "600 K": -89, "1000 K": -302}, "vibrational_entropy_J_per_K_mol_atoms": {"50 K": 7.1, "100 K": 14.0, "200 K": 23.8, "298 K": 31.0, "600 K": 45.2, "1000 K": 56.6}, "isochoric_heat_capacity_J_per_K_mol_atoms": {"50 K": 8.2, "100 K": 11.9, "200 K": 16.6, "298 K": 18.9, "600 K": 21.5, "1000 K": 23.0}, "isochoric_specific_heat_at_298_K_J_per_g_K": 0.294, "mean_on_site_force_constant_N_per_m": {"Tl": 28, "Pt": 433, "C": 737, "N": 612}, "rms_displacement_along_one_axis_at_298_K_Å": null, "rms_displacement_along_one_axis_at_0_K_Å": null, "rms_displacement_by_axis_at_298_K_Å": null}, "ground_state": {"method": "r²SCAN", "program": "dft", "energy_above_hull_meV_per_atom": 175, "magnetic_order": "none"}, "notes_on_the_results": {"notes": ["The optical frequencies at Γ are without the shift of the longitudinal modes, which takes none above the highest.", "The zone's boundary is listed only where a wave doubles the cell. The softest mode there has 47% of its kinetic energy on Tl and 35% on Pt, and moves the atoms mostly along b.", "A mode at Γ or on the zone's boundary is too soft, beside the calculation's noise, to be sure of its frequency or that it's real, so the displacements are unsettled and may be far off, and the sums at 50 to 200 K are less sure than the rest."]}, "run_times": {"this_property": ["r²SCAN single point (22 atoms, 48 k-points): 16 s on 4 vCPUs (AMD EPYC).", "r²SCAN single point, 158 runs: from 6 s (22 atoms, 48 k-points) to 49 s (44 atoms, 24 k-points) on 16 vCPUs, summing to 54 min.", "r²SCAN DFPT permittivity and Born charges with their ground state (22 atoms, 40 k-points, further k-points of its own for the field's response): 21 s on 16 vCPUs (AMD EPYC).", "phonopy, phonon spectrum and thermal properties from given force constants (22 atoms): 13 s on 4 vCPUs (Intel Xeon).", "phonopy, phonon density of states from given force constants (22 atoms): 4 s on 4 vCPUs (Intel Xeon).", "phonopy, phonon dispersion from given force constants (22 atoms): 2 s on 4 vCPUs (Intel Xeon).", "Together these used 15 vCPU-hours."]}}